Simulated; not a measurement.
{"reaction": "[Ru(H₂O)₆]²⁺ + I⁻ ⇌ [RuI(H₂O)₅]⁺ + H₂O", "what": "Binding of I⁻, to give Ru(II) with 1 × iodide, at a net charge of +1", "ligand": {"name": "iodide", "as_a_neutral_molecule": "HI", "SMILES_without_its_movable_protons,_and_with_its_donors_numbered": "[I-:1]"}, "about": "An equilibrium in water at 25 °C and infinite dilution, of the sort that decides what wet etches, cleans and polishes dissolve and keep in solution. A complex here has one central atom, and is given in its lowest form found, with whatever number of bound waters that has. Ions and ligands are crossed to fill series, so many of these species would really precipitate, polymerise or react further, or form too slowly to be seen, and none of that is considered.", "series": ["Binding of I⁻, to give M(II) with 1 × iodide, at a net charge of +1", "Binding of L, with a charge of −1, to give Ru(II) with 1 × L, at a net charge of +1", "Binding of I⁻, to give Ru(II) with n × iodide, at a net charge of +2 − n"], "method": {"solvent": "There are two models of the water, both inside a continuum. The fuller one gives each solute 12 explicit outer waters, beyond any that are bound to its centre. The other has no outer waters. The continuum has no hydrogen bonds, and hydrates small or highly charged ions too weakly, so without outer waters a reaction that neutralises charge is often too favourable by many powers of ten.", "structures": "The learned potential OrbMol-v2, with a cheap continuum and corrections from DFT, searched the number of bound waters, the donors, the protons' places, the shape and the conformation. The lowest forms were then relaxed in B3LYP-D4 by PySCF, in C-PCM water with SMD's radii, with def2-SVP on H to F, def2-TZVP on heavier atoms (less the main groups' f functions), and diffuse functions on N, chalcogens and halogens. They were ranked by their free energy in ωB97M-V, the main method, less 8 kJ/mol for each bound water, which is our estimate of its gain from outer waters. The lowest was given outer waters, as were any close second and any likely form with one or two more bound waters, which may last only among outer ones. The lowest of those was then taken, by that method and the potential's vibrations, or by DFT's own where those were in doubt. It's used in every method. The model with no outer waters uses the form from which that cluster was begun, which needn't be its own lowest. Except under its clusters, a species is described below as it is with no outer waters.", "outer_waters": "The learned potential searched about 250 arrangements of the outer waters on that form, and B3LYP-D4 relaxed the whole of the likeliest cluster in which the solute keeps its protons and ligands. Its vibrations are from one-sided differences of DFT's forces, less the potential's estimate of their anharmonic error. A solute X has the chemical potential of X(H₂O)₁₂, less that of (H₂O)₁₂ at a twelfth of the liquid's concentration. One minimum so stands for the liquid's many arrangements. Bound waters may come off as it relaxes, which leaves more than 12 outer ones, and those further ones are subtracted at water's own chemical potential. The solute's conformation isn't searched again among the waters, so it may keep an inner hydrogen bond that they would really open. A free ligand, or an ion with only water's ligands, usually has the mean of two or three independent searches. Any CCSD(T) value with outer waters is ωB97M-V's, plus what CCSD(T) changes in the reaction without them, in which each proton is for this counted as H₃O⁺ less H₂O. There is none if a species has another form among the waters.", "free_energies": "All methods share the terms for nuclear motion: a rigid rotor with B3LYP-D4's unscaled harmonic vibrations, from differences of its forces, with Grimme's free-rotor entropy for modes under about 100 cm⁻¹. Small imaginary wavenumbers, which waters' nearly free turns often give, count as real. The terms include the spin's multiplicity and the symmetry number, which for a complex and its clusters is that of its donors on the nearest ideal polyhedron, halved if it's chiral and its ligand isn't. A linear complex has the whole molecule's, if that is larger. Other forms, conformers and orbital degeneracy aren't counted. Solutes are at 1 mol/L, and water is the pure liquid.", "energies": "Final energies are single points by PySCF, in the def2-TZVPD basis with density fitting, in SMD's continuum of water at 25 °C, with SMD18's radii for Br and I and at least 2 Å for each metal. Elements past Kr have def2's scalar-relativistic core potentials, and there is no other relativity, no spin–orbit coupling and no counterpoise correction. The second continuum is C-PCM, with 1.2 times the van der Waals radii (1.32 Å for H, and at least 2.4 Å for metals) and no surface tensions. The values in a vacuum are on the same structures. There most ions with two or more negative charges don't bind their last electrons, which only the basis holds in. CCSD(T) is a composite estimate of its basis limit in a vacuum, with ωB97M-V's solvation energy added: Hartree–Fock in quadruple zeta, MP2's correlation extrapolated from triple and quadruple zeta (both by PySCF), and Psi4's DLPNO-CCSD(T) less its local MP2 in triple zeta, with its normal cut-offs, but for a tight one on pairs and looser ones on triples. The bases are jun-cc-pV(n+d)Z for H, B to F and Al to Cl, cc-pwCVnZ for the d block, and aug-cc-pwCVnZ less its highest diffuse shell for the heavier p block, with core potentials from Cu on. The d block's outer cores and the heavier p block's d shells are correlated, and other cores are frozen. On 14 small reactions of ours, the local approximation was 0.014 eV (0.6% of their mean size) from canonical CCSD(T) on average, and at most 0.04 eV (3%), and bound every complex a little too weakly.", "water": "With outer waters, a water molecule's chemical potential is the step from (H₂O)₁₂ to (H₂O)₁₃, by the means of about 16 searches of each. Without them, it's that of one molecule in the continuum, at 55.34 mol/L.", "properties": "Charges, spins and Wiberg's bond orders are of ωB97M-V's orbitals in SMD, in intrinsic atomic orbitals that are built on the free atoms' Hartree–Fock orbitals. The frontier levels are that calculation's too, where the lowest empty one is often a diffuse state, and the dipole is about the centre of mass.", "tests": "Of 464 species that were searched again with twice the starts, 13 came out over 14 kJ/mol lower with outer waters, which is 2.5 powers of ten in a constant, and 13 as much higher. The largest fall was 25 kJ/mol. Of 925 searches of outer waters on ions that had several, 1 ended over 25 kJ/mol above their middle one, or the lower of two. Such a stray is left out, but wouldn't be noticed in a complex with a ligand, which nearly always has only one. In 189 reactions with no outer waters, ωB97M-V/def2-QZVPPD was 2.9 kJ/mol from the main method on average (4.2% of their free energies' mean size). In 189 reactions with no outer waters, ωB97M-V by Psi4 was 0.9 kJ/mol from the main method on average (1.3% of their free energies' mean size).", "runs": "The runs below include those on rival forms, whose warnings needn't apply to the forms that are used."}, "doubts": ["Some of these results are doubtful; see the notes after them."], "results": [{"model": "with 12 outer waters", "equation": "[Ru(H₂O)₆]²⁺ + I⁻ ⇌ [RuI(H₂O)₅]⁺ + H₂O", "known_error": "Against 553 binding constants that were measured, or follow from measured constants, ωB97M-V's values with 12 outer waters were 2.5 powers of ten off on average (50% of their mean size), with a mean error of +1.8. The other methods' average misses were: PBE0-D3(BJ) 3.3, r²SCAN-D4 2.9, CCSD(T) 2.5 (on 131). Between like-charged cases that differ only in the ion or the ligand, the 2741 changes were off by 67% of their measured mean size, and 92% of the 1754 of a power of ten or more had the right sign. Within one oxidation state, the 2708 changes were off by 67% of their measured mean size, and 92% of the 1736 of a power of ten or more had the right sign. The check of ωB97M-V, whose marks were 2 powers of ten, 50% and 85%, was missed. For the 270 with a ligand that we class, like this one, as binding by one donor, the mean error was +0.3, with a standard deviation of 1.9. For the 137 with this case's charges, the mean error was +1.3, with a standard deviation of 2.0. For the 4 with this ligand, the mean error was −0.8. Too few have this ion to give an error for those.", "scatter": "Independent searches of one solute's outer waters scatter by about 6 kJ/mol, which here is a standard deviation of about 1.3 in the value.", "log₁₀ K of binding": {"ωB97M-V": 0.9, "PBE0-D3(BJ)": 1.7, "r²SCAN-D4": 1.5, "CCSD(T)": 2.3}, "agreement": "The 4 methods agree in sign, and span 1.4. They share the structures and the model of the water, whose errors aren't in that spread."}, {"model": "with no outer waters", "equation": "[Ru(H₂O)₆]²⁺ + I⁻ ⇌ [RuI(H₂O)₅]⁺ + H₂O", "known_error": "Against 553 binding constants that were measured, or follow from measured constants, ωB97M-V's values with no outer waters were 9.3 powers of ten off on average (185% of their mean size), with a mean error of +9.3. The other methods' average misses were: PBE0-D3(BJ) 10.0, r²SCAN-D4 10.1, LC-ωPBE-D3(BJ) 10.4, CCSD(T) 9.1 (on 188). Between like-charged cases that differ only in the ion or the ligand, the 2741 changes were off by 121% of their measured mean size, and 93% of the 1754 of a power of ten or more had the right sign. Within one oxidation state, the 2708 changes were off by 120% of their measured mean size, and 93% of the 1736 of a power of ten or more had the right sign. The check of ωB97M-V, whose marks were 2 powers of ten, 50% and 85%, was missed. For the 270 with a ligand that we class, like this one, as binding by one donor, the mean error was +6.9, with a standard deviation of 5.1. For the 137 with this case's charges, the mean error was +7.7, with a standard deviation of 4.2. For the 4 with this ligand, the mean error was +4.8. Too few have this ion to give an error for those.", "log₁₀ K of binding": {"ωB97M-V": 6.5, "PBE0-D3(BJ)": 8.1, "r²SCAN-D4": 7.9, "LC-ωPBE-D3(BJ)": 7.5, "CCSD(T)": 7.9}, "agreement": "The 5 methods agree in sign, and span 1.6, or 25% of ωB97M-V's value. They share the structures and the model of the water, whose errors aren't in that spread.", "in_another_continuum": {"ωB97M-V in C-PCM": 6.1}}], "free_energy's_parts_kJ_per_mol": {"ωB97M-V energy in a vacuum": -790.5, "ωB97M-V SMD solvation": 764.1, "B3LYP-D4 nuclear motion, with spin and symmetry": -10.9, "total with no outer waters": -37.3, "ωB97M-V change to the model with outer waters": 32.1, "total with 12 outer waters": -5.3}, "species": [{"species": "[Ru(H₂O)₆]²⁺", "spin": "singlet", "spins_tried": ["singlet"], "coordination_number": 6, "shape": "octahedral", "bonds_to_the_centre": [{"donor": "H₂O", "B3LYP-D4_lengths_Å": [2.135, 2.136, 2.136, 2.136, 2.136, 2.136], "ωB97M-V_bond_orders": [0.29, 0.29, 0.29, 0.29, 0.29, 0.29]}], "ωB97M-V_charges_e": {"Ru": 0.95, "H₂O, on average": 0.18}, "most_positive_proton": {"on": "O", "ωB97M-V_charge_e": 0.436, "B3LYP-D4_bond_length_Å": 0.972}, "ωB97M-V_levels_eV": {"highest filled": -8.436, "lowest empty": 0.302}, "ωB97M-V_dipole_D": 0.05, "ωB97M-V_SMD_solvation_energy_kJ_per_mol": -910.0, "CCSD_T1_diagnostic": 0.0131, "B3LYP-D4_zero_point_energy_kJ_per_mol": 397.6, "B3LYP-D4_symmetric_stretch_of_the_bonds_to_the_centre_cm⁻¹": 395, "symmetry_number": 24, "searched": {"relaxations by the learned potential": 264, "constitutions ranked by DFT": 4, "forms that DFT began to relax": 5}, "its_clusters_with_outer_waters": [{"hydrogen_bonds_given_to_the_outer_waters": 12, "hydrogen_bonds_taken_from_them": 4, "ωB97M-V_charge_on_them_e": 0.64, "B3LYP-D4_bonds_to_the_centre_Å": {"H₂O": [2.15, 2.151, 2.154, 2.156, 2.156, 2.159]}, "ωB97M-V_chemical_potential_less_that_with_no_outer_waters_kJ_per_mol": -32.8}, {"hydrogen_bonds_given_to_the_outer_waters": 12, "hydrogen_bonds_taken_from_them": 5, "ωB97M-V_charge_on_them_e": 0.59, "B3LYP-D4_bonds_to_the_centre_Å": {"H₂O": [2.145, 2.152, 2.152, 2.159, 2.161, 2.165]}, "ωB97M-V_chemical_potential_less_that_with_no_outer_waters_kJ_per_mol": -34.3}, {"hydrogen_bonds_given_to_the_outer_waters": 12, "hydrogen_bonds_taken_from_them": 5, "ωB97M-V_charge_on_them_e": 0.61, "B3LYP-D4_bonds_to_the_centre_Å": {"H₂O": [2.147, 2.152, 2.154, 2.155, 2.155, 2.16]}, "ωB97M-V_chemical_potential_less_that_with_no_outer_waters_kJ_per_mol": -34.3}]}, {"species": "I⁻", "spin": "singlet", "ωB97M-V_most_negative_donor's_charge_e": -1.0, "ωB97M-V_levels_eV": {"highest filled": -8.031, "lowest empty": 1.075}, "ωB97M-V_dipole_D": 0.0, "ωB97M-V_SMD_solvation_energy_kJ_per_mol": -234.9, "CCSD_T1_diagnostic": 0.0065, "B3LYP-D4_zero_point_energy_kJ_per_mol": 0.0, "symmetry_number": 1, "its_clusters_with_outer_waters": [{"hydrogen_bonds_given_to_the_outer_waters": 0, "hydrogen_bonds_taken_from_them": 4, "ωB97M-V_charge_on_them_e": -0.2, "ωB97M-V_chemical_potential_less_that_with_no_outer_waters_kJ_per_mol": -5.4}, {"hydrogen_bonds_given_to_the_outer_waters": 0, "hydrogen_bonds_taken_from_them": 5, "ωB97M-V_charge_on_them_e": -0.24, "ωB97M-V_chemical_potential_less_that_with_no_outer_waters_kJ_per_mol": -13.8}, {"hydrogen_bonds_given_to_the_outer_waters": 0, "hydrogen_bonds_taken_from_them": 4, "ωB97M-V_charge_on_them_e": -0.22, "ωB97M-V_chemical_potential_less_that_with_no_outer_waters_kJ_per_mol": -7.8}]}, {"species": "[RuI(H₂O)₅]⁺", "spin": "singlet", "spins_tried": ["singlet"], "coordination_number": 6, "shape": "octahedral", "opposite_each_other": ["H₂O and H₂O", "H₂O and H₂O", "H₂O and I"], "bonds_to_the_centre": [{"donor": "I", "B3LYP-D4_lengths_Å": [2.741], "ωB97M-V_bond_orders": [0.5]}, {"donor": "H₂O", "B3LYP-D4_lengths_Å": [2.141, 2.142, 2.142, 2.142, 2.17], "ωB97M-V_bond_orders": [0.29, 0.29, 0.29, 0.29, 0.25]}], "ωB97M-V_charges_e": {"Ru": 0.81, "I": -0.63, "H₂O, on average": 0.17}, "most_positive_proton": {"on": "O", "ωB97M-V_charge_e": 0.435, "B3LYP-D4_bond_length_Å": 0.972}, "ωB97M-V_levels_eV": {"highest filled": -8.013, "lowest empty": 0.391}, "ωB97M-V_dipole_D": 14.49, "ωB97M-V_SMD_solvation_energy_kJ_per_mol": -350.0, "CCSD_T1_diagnostic": 0.0145, "B3LYP-D4_zero_point_energy_kJ_per_mol": 332.5, "symmetry_number": 4, "searched": {"relaxations by the learned potential": 132, "constitutions ranked by DFT": 2, "forms that DFT began to relax": 6}, "B3LYP-D4_harmonic_wavenumbers_cm⁻¹": "13i 58 82 85 112 123 134 136 139 149 153 167 175 177 212 353 374 382 384 385 538 554 564 573 578 660 673 684 694 722 1589 1593 1594 1595 1596 3718 3719 3724 3724 3733 3791 3791 3793 3793 3804", "B3LYP-D4_atoms_Å": "Ru 0.000 0.000 0.000; I -0.899 -0.299 2.572; O 0.701 0.183 -2.046; O -1.500 -1.339 -0.740; O -1.341 1.625 -0.387; O 1.406 -1.595 0.250; O 1.477 1.422 0.620; H -1.958 -1.821 -0.031; H 2.384 1.164 0.380; H 1.370 -1.991 1.137; H 1.639 0.426 -2.117; H -0.894 2.488 -0.373; H 1.263 -2.336 -0.363; H -2.048 1.700 0.276; H -1.143 -2.030 -1.324; H 1.497 1.542 1.585; H 0.226 0.867 -2.547", "its_clusters_with_outer_waters": [{"hydrogen_bonds_given_to_the_outer_waters": 9, "hydrogen_bonds_taken_from_them": 4, "ωB97M-V_charge_on_them_e": 0.44, "B3LYP-D4_bonds_to_the_centre_Å": {"I": [2.783], "H₂O": [2.147, 2.15, 2.158, 2.159, 2.165]}, "ωB97M-V_chemical_potential_less_that_with_no_outer_waters_kJ_per_mol": -19.8}], "the_first_cluster's_B3LYP-D4_atoms_Å": "Ru 0.000 0.000 0.000; I -0.967 0.057 2.608; O 0.685 0.028 -2.046; O -1.584 -1.331 -0.576; O -1.284 1.650 -0.499; O 1.322 -1.667 0.364; O 1.618 1.380 0.404; H -1.679 -2.126 0.010; H 2.470 0.896 0.256; H 1.051 -2.248 1.114; H 1.639 -0.230 -2.131; H -0.722 2.444 -0.719; H 1.429 -2.263 -0.422; H -1.835 1.920 0.254; H -1.403 -1.701 -1.468; H 1.684 1.685 1.342; H 0.620 0.895 -2.532; O 1.723 -3.136 -1.888; H 0.897 -3.001 -2.408; H 1.872 -4.093 -1.850; O 3.729 -0.336 0.366; H 2.986 -0.957 0.540; H 4.068 -0.071 1.255; O 0.582 3.479 -1.101; H 1.158 2.875 -0.584; H 0.708 3.181 -2.031; O 4.326 0.523 2.912; H 3.527 1.080 3.049; H 5.075 1.130 3.005; O -0.568 -2.140 -3.020; H -0.131 -1.259 -2.919; H -0.948 -2.164 -3.911; O 3.287 1.211 -4.239; H 3.315 0.426 -3.648; H 3.380 0.856 -5.136; O -1.796 -3.598 0.889; H -2.587 -3.619 1.449; H -1.040 -3.562 1.516; O 3.252 -0.842 -2.344; H 3.645 -0.639 -1.470; H 2.921 -1.764 -2.273; O 0.840 2.256 -3.540; H 0.198 2.279 -4.288; H 1.708 1.964 -3.909; O 0.441 -3.165 2.466; H 0.171 -2.468 3.093; H 0.993 -3.784 2.969; O -1.063 2.326 -5.532; H -0.900 2.999 -6.212; H -1.132 1.494 -6.027; O 1.931 1.978 3.050; H 1.124 1.520 3.363; H 1.865 2.886 3.386"}], "notes_on_the_results": {"doubts": ["[Ru(H₂O)₆]²⁺: In a cluster with outer waters: It has an imaginary wavenumber of 140i cm⁻¹, which was counted as real, so it may not be a minimum."]}, "run_times": ["a search by a learned potential (OrbMol-v2, with a cheap continuum), with single points by B3LYP-D4 in C-PCM water in PySCF, 2 runs (3 to 19 atoms): 18 to 139 s each on 8 vCPUs (AMD EPYC).", "relaxation of the likeliest forms by B3LYP-D4 in C-PCM water, in PySCF, 2 runs (17 to 19 atoms): 277 to 408 s each on 8 vCPUs (AMD EPYC).", "a search by a learned potential (OrbMol-v2, with a cheap continuum), with single points and forces by B3LYP-D4 in C-PCM water in PySCF, 2 runs (17 to 19 atoms): 137 to 185 s each on 8 vCPUs (AMD EPYC).", "relaxation of the likeliest forms by B3LYP-D4 in C-PCM water, in PySCF (3 atoms): 17 s on 4 vCPUs (AMD EPYC).", "vibrations by B3LYP-D4 in C-PCM water, in PySCF (3 atoms): 5 s on 4 vCPUs (AMD EPYC).", "def2-TZVPD single points in PySCF, in four functionals in SMD water, and in ωB97M-V also in C-PCM and a vacuum, 9 runs (1 to 19 atoms): 9 to 549 s each on 4 vCPUs (AMD EPYC, Intel Xeon).", "vibrations by B3LYP-D4 in C-PCM water, in PySCF, 2 runs (17 to 19 atoms): 309 to 411 s each on 16 vCPUs (AMD EPYC, Intel Xeon).", "a search of outer waters by a learned potential (OrbMol-v2, with a cheap continuum), 7 runs (37 to 55 atoms): 407 to 1,328 s each on 32 vCPUs (AMD EPYC).", "relaxation with outer waters by B3LYP-D4 in C-PCM water, in PySCF, 7 runs (37 to 55 atoms): 264 to 1,181 s each on 16 vCPUs (AMD EPYC, Intel Xeon).", "vibrations with outer waters by B3LYP-D4 in C-PCM water, in PySCF, 11 runs (37 to 55 atoms): 628 to 2,234 s each on 32 vCPUs (AMD EPYC, Intel Xeon).", "def2-TZVPD single points in PySCF, in three functionals in SMD water, 4 runs (53 to 55 atoms): 949 to 1,494 s each on 16 vCPUs (AMD EPYC, Intel Xeon).", "single point by B3LYP-D4 in C-PCM water, in PySCF (1 atoms): 11 s on 4 vCPUs (Intel Xeon).", "def2-TZVPD single points in PySCF, in three functionals in SMD water, 3 runs (37 atoms): 615 to 781 s each on 8 vCPUs (AMD EPYC)."]}